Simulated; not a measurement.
{"formula": "Bi2Te2Se", "space_group": "P2_1/m", "property": "dielectric response", "method": {"name": "r²SCAN perturbation theory for the field, and r²SCAN+rVV10 finite displacements for the vibrations, at 0 K", "program": "dft", "known_error": "In our tests of r²SCAN on salts of Pb or Bi, without spin–orbit coupling, the static permittivity was typically 17% from the measured one and up to 68% (12 crystals), and the electronic permittivity was typically 26% too low where it was over 10 (6 crystals)."}, "notes": ["The indices and the reflectance, at normal incidence, hold well below the gap and above the vibrations, and the polarisability is by Clausius and Mossotti's relation. A single permittivity is a mean over directions, and the single index and the reflectance follow from the mean electronic permittivity. The principal indices are listed lowest first, and the birefringence is their spread.", "Tensors have x along a and y in the plane of a and b, and a Born tensor is that of the atom at its site's listed position, with a row for each direction of the field. An element's sites are numbered in the structure's order.", "The listed frequencies are harmonic, at Γ and transverse, with each degenerate set given once. Stability away from Γ wasn't calculated.", "The remaining notes are on the crystal's structure and ground state.", "The ground state's two gaps alone don't show whether spin–orbit coupling has inverted the bands.", "Without spin–orbit coupling, the gap in r²SCAN+rVV10 of a compound of Pb, Bi or Po can be far wider than the real one, as it is in PbTe and Bi₂Te₃.", "With spin–orbit coupling a gap in r²SCAN+rVV10 is usually too narrow, unless the bands are inverted, so it needn't be nearer the real one than the gap without."], "caution": "Some of these results are doubtful; see the notes after them.", "structure": {"cell": {"a": 6.26, "b": 4.349, "c": 12.386, "beta": 101.61}, "sites": [["Bi", "2e", 0.1125, 0.25, 0.1495], ["Bi", "2e", 0.2796, 0.25, 0.5878], ["Te", "2e", 0.6333, 0.25, 0.2397], ["Te", "2e", 0.8106, 0.25, 0.6152], ["Se", "2e", 0.7451, 0.25, 0.9628]], "relaxed_in": "r²SCAN+rVV10", "starting_structure": "a calculated one from the Alexandria database"}, "values": {"static_permittivity": 101, "electronic_permittivity": 23.9, "ionic_permittivity": 77.2, "refractive_index": 4.88, "principal_refractive_indices": [4.335, 4.476, 5.722], "birefringence": 1.386, "reflectance_below_the_gap": 0.436, "electronic_polarisability_Å3_per_formula_unit": 34.9, "static_permittivity_tensor": [[141, 0, 34], [0, 61.4, 0], [34, 0, 100]], "electronic_permittivity_tensor": [[32.2, 0, 2.6], [0, 18.8, 0], [2.6, 0, 20.6]], "born_charges_e": [{"site": "Bi1", "mean": 5.68, "tensor": [[5.56, 0, 1.22], [0, 4.85, 0], [2.04, 0, 6.64]]}, {"site": "Bi2", "mean": 6.54, "tensor": [[8.32, 0, 0.93], [0, 6.59, 0], [0.21, 0, 4.72]]}, {"site": "Te1", "mean": -3.69, "tensor": [[-4.43, 0, -0.83], [0, -3.71, 0], [-0.76, 0, -2.93]]}, {"site": "Te2", "mean": -5.45, "tensor": [[-8.02, 0, -0.26], [0, -3.67, 0], [-0.11, 0, -4.66]]}, {"site": "Se", "mean": -3.09, "tensor": [[-1.43, 0, -1.06], [0, -4.07, 0], [-1.37, 0, -3.77]]}], "infrared_active_frequencies_cm-1": [24, 27, 40, 58, 59, 88, 98, 100, 115, 124, 143, 163], "permittivity_that_each_adds": [5.64, 1.11, 22.3, 29.4, 10.3, 3.41, 0.42, 1.14, 1.41, 1.69, 0.23, 0.15], "other_optical_frequencies_cm-1": [28, 31, 36, 47, 47, 58, 68, 79, 86, 96, 105, 132, 136, 139, 155], "highest_polar_longitudinal_frequency_cm-1": 167}, "measured": ["Measured on Bi2Te2Se (ordered tetradymite, quintuple layers Te-Bi-Se-Bi-Te, R-3m): highest zone-centre phonon 154.6 cm⁻¹ (single crystal, 10 K, Raman scattering).", "Measured on Bi2Te2Se (R-3m): highest zone-centre phonon 157.7 cm⁻¹ (8 K, Raman scattering)."], "ground_state": {"method": "r²SCAN+rVV10", "program": "dft", "energy_above_hull_meV_per_atom": 95, "magnetic_order": "none"}, "notes_on_the_results": {"notes": ["The least direct gap is only 0.80 eV in r²SCAN+rVV10, whose gaps are usually too narrow, and spin–orbit coupling is left out, so the electronic permittivity and the figures that follow from it may be far off.", "Of the 77.2 that the ions add to the mean permittivity, 29.4 comes from the vibration at 58 cm⁻¹ (kinetic energy 61% Te and 35% Bi), 22.3 from that at 40 cm⁻¹ (60% Bi and 36% Te) and 10.3 from that at 59 cm⁻¹ (71% Te and 29% Bi). The lowest vibration that adds 0.1 or more is at 24 cm⁻¹ (83% Bi), and adds 5.64. The polar vibrations' mean frequency, weighted by what each adds and taken over inverse squares, is 45 cm⁻¹.", "The lowest optical vibration's kinetic energy is 83% Bi, and the highest one's 67% Se and 24% Bi.", "Spin–orbit coupling more than halves the gap in r²SCAN+rVV10, so these values, which leave it out, may be far off.", "The structure's symmetry forbids piezoelectricity.", "The remaining notes are on the crystal's structure and ground state.", "Started from a learned potential's guess instead, DFT relaxes the crystal into another form, with space group P2_1/m and 34.88 Å³ per atom, which is 52 meV per atom lower.", "The crystal lies 95 meV per atom above another structure of this formula, one from the Materials Project in space group R-3m."]}, "run_times": {"this_property": ["r²SCAN+rVV10 finite-difference Γ-point phonons with their ground state (10 atoms, 72 k-points): 71 s on 16 vCPUs (AMD EPYC).", "r²SCAN DFPT permittivity and Born charges with their ground state (10 atoms, 72 k-points, 490-point k-mesh for the density and further k-points of its own for the field's response): 7.3 min on 16 vCPUs (Intel Xeon).", "Together these used 2.3 vCPU-hours."]}}